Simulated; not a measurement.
{"formula": "Au5Al2Sn2", "space_group": "P-1", "property": "Mössbauer parameters", "of": {"nucleus": "197Au"}, "method": {"name": "r²SCAN", "program": "dft", "known_error": "Those of linear gold(I) were 11 to 38% too small, and those of square-planar gold(III) up to 1.9 mm/s off, most of all where the measured one is near zero."}, "notes": ["Spin–orbit coupling is left out, which can move the gradients at and beside Au and Sn. In our tests it moved some heavy elements' by next to nothing, and Bi's in Bi₂Se₃ by over half.", "Where the asymmetry is near 1, the signs and Vzz's axis say little.", "The line was fitted to shifts from −1.47 to +2.45 mm/s, so one outside that range may be further off."], "values": {"sites": {"Au1": {"isomer_shift_mm_per_s": null, "quadrupole_splitting_mm_per_s": -2.48, "Vzz_1e21_V_per_m2": -21.1, "asymmetry": 0.83, "Vzz_axis": "at 44° to its shortest bond (to Al)"}, "Au2": {"isomer_shift_mm_per_s": null, "quadrupole_splitting_mm_per_s": 1.94, "Vzz_1e21_V_per_m2": 17.5, "asymmetry": 0.5, "Vzz_axis": "at 87° to its shortest bond (to Al)"}, "Au3": {"isomer_shift_mm_per_s": null, "quadrupole_splitting_mm_per_s": -1.06, "Vzz_1e21_V_per_m2": -9.34, "asymmetry": 0.66, "Vzz_axis": "towards a neighbouring Au"}}}, "structure": {"cell": {"a": 4.359, "b": 6.875, "c": 6.795, "alpha": 77.19, "beta": 77.33, "gamma": 75.13}, "sites": [["Au", "1a", 0, 0, 0], ["Au", "2i", 0.1428, 0.4686, 0.2989], ["Au", "2i", 0.4161, 0.0362, 0.2949], ["Al", "2i", 0.0292, 0.1705, 0.6024], ["Sn", "2i", 0.3736, 0.32, 0.9189]], "relaxed_in": "r²SCAN", "starting_structure": "a calculated one from the Alexandria database"}, "ground_state": {"method": "r²SCAN", "program": "dft", "energy_above_hull_meV_per_atom": 79, "magnetic_order": "none"}, "notes_on_the_results": {"notes": ["The parameters are for atoms at rest. Velocities are for the γ ray of 77.3 keV. The splitting has the sign of eQVzz, for the ground level's tabulated quadrupole moment Q of +547 mb (Stone, IAEA, INDC(NDS)-0833, 2021). A site's number counts its element's sites in the structure's order.", "At Au1 the isomer shift comes out as +2.71 mm/s.", "At Au2 the isomer shift comes out as +3.47 mm/s.", "At Au3 the isomer shift comes out as +3.48 mm/s.", "By Löwdin's projections in the DFT code, Au1's d orbitals hold 9.67 electrons, and dxy + dx²−y² − (dxz + dyz)/2 − dz² is +0.03, with z along the axis of Vzz; Au2's d orbitals hold 9.64 electrons, and dxy + dx²−y² − (dxz + dyz)/2 − dz² is −0.08, with z along the axis of Vzz; Au3's d orbitals hold 9.62 electrons, and dxy + dx²−y² − (dxz + dyz)/2 − dz² is +0.05, with z along the axis of Vzz. These counts move charge from anions to cations, so they compare only between sites with like neighbours, and to about 0.03 electron. A positive imbalance makes Vzz more positive, but uneven p orbitals, which aren't counted, often outweigh it.", "The isomer shift is against a source in Pt, from the density at the nucleus by a straight line that is fitted to the measured shifts of 12 sites. It misses those by nearly a fifth of their range, so the shift isn't given as a value."]}, "run_times": {"this_property": ["r²SCAN single point with electric field gradients (9 atoms, 2,280 k-points): 2.6 min on 16 vCPUs (Intel Xeon).", "r²SCAN single point with electric field gradients on a coarser k-mesh as a check (9 atoms, 1,200 k-points): 48 s on 16 vCPUs (Intel Xeon).", "r²SCAN single point (9 atoms, 540 k-points): 24 s on 16 vCPUs (AMD EPYC).", "Together these used 62 vCPU-minutes."]}}